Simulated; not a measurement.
{"formula": "PbMoF5", "space_group": "C2/c", "property": "altermagnetism and spin splitting", "method": {"name": "r²SCAN+U (U = 2.7 eV on Mo)", "program": "dft", "known_error": "Its classing of a given order agreed with a second analysis for all 137 antiferromagnets in our tests, and r²SCAN overstated the largest splitting by 40% in the one metal that we set against photoemission (Yang et al., arXiv:2405.12575)."}, "notes": ["These values belong to the calculated collinear order, which may well not be the real one, and another order would have others.", "In the calculated order, spins are opposed in all of the Mo–Mo pairs at 4.06 Å and in none at 5.85 Å. The real crystal's pattern can be another.", "The remaining notes are on the crystal's structure and ground state.", "The gap in r²SCAN+U may be too narrow, but a U on Mo or W can also open a gap in a crystal that is really a metal.", "r²SCAN+U can choose the wrong magnetic order, or give one to a crystal that really has none."], "caution": "Some of these results are doubtful; see the notes after them.", "structure": {"cell": {"a": 9.359, "b": 7.037, "c": 8.117, "beta": 112.21}, "sites": [["Pb", "4e", 0, 0.4696, 0.25], ["Mo", "4a", 0, 0, 0], ["F", "4e", 0, 0.0736, 0.25], ["F", "8f", 0.0238, 0.2902, 0.5498], ["F", "8f", 0.2331, 0.0354, 0.0989]], "relaxed_in": "r²SCAN+U (U = 2.7 eV on Mo)", "starting_structure": "a calculated one from the Alexandria database"}, "values": {"is_altermagnet": true, "largest_spin_moment_within_a_sphere_μB": 1.72, "wave_type": "d", "mean_splitting_in_the_top_1_eV_of_filled_states_eV": 0.006, "mean_splitting_in_the_bottom_1_eV_of_empty_states_eV": 0.05, "largest_splitting_in_those_filled_states_eV": 0.019, "is_clearly_below_other_sorts_of_order": false, "best_other_order_less_best_altermagnet_meV_per_magnetic_atom": -0.2}, "ground_state": {"method": "r²SCAN+U", "program": "dft", "energy_above_hull_meV_per_atom": 26, "magnetic_order": "antiferromagnetic"}, "notes_on_the_results": {"notes": ["It is an altermagnet, of d-wave type. No translation or inversion takes one spin's atoms to the other's, but a twofold rotation does. So the two spins' bands are split, with a sign that changes across two surfaces through Γ. Of the orders that were searched, the best that isn't an altermagnet lies within 0.5 meV per Mo of it, which is too close to rank. That compares the best order of each sort on the structure and k-points of the search's rougher runs, and so leaves out what each gains by relaxing. An order that alternates from cell to cell is no altermagnet. For each of the 5 distinct ways to double the cell, the one that is most like this order was also run, with no atom moved from this order's own relaxed structure. The lowest of those, which alternates across the (110) planes, lies within 0.5 meV per Mo of it, which is too close to rank. The energy that is given for the best other order counts the lowest of the doubled cells too.", "The splittings leave out spin–orbit coupling, and are between each band and the same band of the other spin at its k-point. A mean splitting is over a mesh of 1,009 k-points that is skewed to keep off the planes where symmetry allows no splitting. The largest splitting found in the top 1 eV of the filled states is 0.019 eV, between −0.19 and −0.17 eV from the valence top, at a point near k = (0.34, 0.41, 0.37). Bands are paired in order of energy, which understates a splitting where they cross. Here k is in the reciprocal axes of the conventional cell."]}, "run_times": {"this_property": ["r²SCAN+U single point with band energies (14 atoms, 144 k-points, bands at 504 k-points, spin-polarised): 59 s on 16 vCPUs (Intel Xeon).", "r²SCAN+U single point, 6 runs (spin-polarised): from 23 s to 40 s (both of those: 28 atoms, 48 k-points) on 16 vCPUs (Intel Xeon), summing to 3.0 min.", "Together these used 65 vCPU-minutes."]}}